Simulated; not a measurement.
{"film": "amorphous In–Ga–Zn oxide (In:Ga:Zn = 2:1:3)", "defect": "one H in an oxygen vacancy", "method": "Plane-wave PAW DFT in VASP 6.6.1, with the potentials In_d, Ga_d_GW, Zn, O and H, at 450 eV, in a periodic amorphous cell of about 72 metal atoms, made self-consistent at the one k-point (¼, ¼, ¼). Each run begins with a rough one in PBEsol, which in a charged cell gives a BRMIX warning, as it starts from neutral atoms. Every run is a single point at a structure that r²SCAN relaxed in our DFT code, in a cell that a learned potential had quenched. A defect's structure is a minimum from a search about one site. It needn't be the lowest there, nor its charge the stable one. The cell has one defect for about 100 O, and a uniform background cancels any charge. Its O are matched to the perfect film's by the least movement, which also names any vacant site, and a distance from the defect is from the nearest of that site and its H. r²SCAN and LAK are meta-GGAs, and HSE06 is a screened hybrid. A quadrupole coupling, as NMR sees it, is C_Q = eQV_zz/h, where V_zz is the largest principal value in size of the electric field gradient at the nucleus, with the atoms at rest and no spin. η is that tensor's asymmetry, from 0 to 1, and near 1 the sign of C_Q means little. Q is 2.85783 for ²H, −25.58 for ¹⁷O, 772 for ¹¹⁵In, 107 for ⁷¹Ga and 122 for ⁶⁷Zn, in mb (Pyykkö, Mol. Phys. 116, 1328, 2018), the last good to 8%. The cores are frozen, so their polarisation is left out. The atoms described are any H, any hydroxyl's O, the nearest metal to any H on metal and, where electrons are trapped, the nearby metal or pair of metals whose spheres gain most s electrons in r²SCAN. Beside an H, those must also match the metals that hold the electrons in our DFT code. If that leaves no O or no metal, the most changed one is added, which is that within 4 Å whose 1s level the defect moves most, up or down. In, Ga and Zn count as bonded to O within 2.65, 2.35 and 2.5 Å, and to H within 2.45, 2.2 and 2.25, and H to O within 1.3.", "film's_making": "The film is modelled by 7 cubic, periodic and stoichiometric cells of 162 atoms, with no surface and no hydrogen of their own. A learned potential cooled each from a melt, at 10 K/ps from 1,900 to 700 K, at no pressure. 3 more of this film's cells were dropped for beginning to crystallise. r²SCAN relaxed the cells to zero pressure, though a cube keeps a shear stress of about 1 GPa, and aged them: it put a vacancy (neutral, and +2) or a proton at each O, or a hydride beside each metal atom, relaxed, undid that and relaxed again, and kept any form that was over 0.04 eV lower with no O–O or metal–metal bond. A wider search can still find lower ones. A sputtered or ALD film isn't made so, and its structure may differ.", "known_errors": "Against PySCF's r²SCAN with all electrons in 11 small molecules, the gradients at In, Ga and Zn were on average 10 to 12% too small with the usual potentials, and 2 to 4% with semicore ones, which free the next s and p shells. With either they were about 4% too small at O, and 3% too large at H. In four cells of amorphous InGaZnO₄, semicore potentials raised In's by 10%, Ga's by 9% and Zn's by 4%. No value here is corrected for that. In five defects' cells with the usual potentials, a cutoff of 600 eV or four k-points moved an element's in r²SCAN by under 1% on average. No larger cell was tried, and no second code has repeated a film.", "lab_check": "Against seven measured couplings of Zn, Ga and O in crystalline oxides and hydroxides, r²SCAN's median miss was 20%, which misses our bar of 15%, LAK's 20% and HSE06's 18%. r²SCAN's were 20 to 26% too small at three Ga, 43% at the one Zn, and up to 17% too large at three O. With semicore potentials, which we tried afterwards, its median miss was 18%. We found none at In or H, or in a film.", "series": "Quadrupole couplings: single H atoms in oxygen vacancies in amorphous In–Ga–Zn oxide (In:Ga:Zn = 2:1:3)", "cell": {"name": "cell 6, site 119", "atoms_with_no_defect": "In24 Ga12 Zn36 O90", "side_Å": 12.56, "film's_density_g/cm³": 6.06}, "charge": "+1", "hydrogen_is": "H on metal", "metals_about_the_vacant_site_in_the_perfect_film": "In3Zn", "atoms_within_4_Å_of_the_defect_or_described_below,_by_their_numbers_in_this_cell,_xyz_in_Å": "the vacant site: -0.06 0.36 -0.08; H 161: 0.00 0.00 0.00; In 10: 0.18 -1.20 -1.31; In 20: -1.15 -0.36 1.98; O 92: 0.18 1.34 2.02; Zn 40: 1.80 1.28 0.99; In 11: -0.23 2.30 -1.71; O 79: 0.84 0.57 -2.47; O 80: 0.23 -1.99 1.71; O 122: -2.08 -1.28 -1.15; Zn 66: -2.78 0.49 -0.66; O 141: 1.47 2.79 -0.40; O 139: -2.59 0.99 1.22; O 93: 3.07 -0.19 0.71; O 136: 1.99 -2.37 -0.70; O 140: -2.09 1.56 -2.22; Zn 63: -1.55 2.60 1.79; O 119: -1.33 3.54 0.07; In 17: 2.31 -2.06 1.52; Zn 50: -2.48 -2.68 0.23; O 100: -2.52 -2.00 2.00; Zn 52: 3.53 -1.13 -1.01; O 152: 0.14 -2.44 -2.98", "nuclei": [{"nucleus": "²H of atom 161", "is": "an H on metal", "neighbours_(and_how_many_O_each_metal_has)": "In at 1.79 Å (4 O), In at 2.31 Å (5 O); nearest O at 2.43 and 2.63 Å", "C_Q_MHz": {"r²SCAN": 0.047, "LAK": 0.049, "HSE06": 0.047}, "η": {"r²SCAN": 0.21, "LAK": 0.21, "HSE06": 0.22}}, {"nucleus": "¹⁷O of atom 92", "is": "the most changed O within 4 Å", "neighbours_(and_how_many_O_each_metal_has)": "Zn at 1.92 Å (4 O), Zn at 2.00 Å (4 O), Zn at 2.16 Å (4 O), In at 2.16 Å (5 O)", "from_the_defect_Å": 2.33, "in_the_perfect_film": "Zn at 1.94 Å (4 O), Zn at 1.94 Å (5 O), Zn at 2.10 Å (4 O), In at 2.19 Å (6 O)", "moved_from_there_Å": 0.26, "in_the_perfect_film_in_r²SCAN": {"C_Q_MHz": 1.2, "η": 0.46}, "C_Q_MHz": {"r²SCAN": 1.67, "LAK": 1.54, "HSE06": 1.8}, "η": {"r²SCAN": 0.62, "LAK": 0.61, "HSE06": 0.62}}, {"nucleus": "¹¹⁵In of atom 10", "is": "the nearest metal to an H on metal", "neighbours": "O at 2.08, 2.21, 2.24 and 2.27 Å; H at 1.79 Å; nearest metal In at 3.31 Å", "from_the_defect_Å": 1.79, "in_the_perfect_film": "O at 2.05, 2.08, 2.21, 2.23 and 2.26 Å; nearest metal Zn at 3.29 Å", "moved_from_there_Å": 0.09, "in_the_perfect_film_in_r²SCAN": {"C_Q_MHz": -370, "η": 0.29}, "C_Q_MHz": {"r²SCAN": -414, "LAK": -414, "HSE06": -434}, "η": {"r²SCAN": 0.27, "LAK": 0.26, "HSE06": 0.27}}], "other_atoms_within_4_Å": {"columns": "the atom (and its neighbours), its distance from the defect in Å, C_Q in MHz in the perfect film in r²SCAN, the same here in r²SCAN, LAK and HSE06, and η here in r²SCAN", "rows": ["In 20 (5 O and 1 H, was 6 O) 2.31 -107 176 175 185 0.59", "Zn 40 (4 O, was 5 O) 2.34 -14.5 -20.3 -20.6 -21.2 0.26", "In 11 (5 O, was 6 O) 2.55 -206 250 247 262 0.73", "O 79 (In2Zn2) 2.57 1.20 -1.88 -1.78 -2.02 0.98", "O 80 (In2Ga) 2.63 4.48 4.48 4.17 4.71 0.37", "O 122 (InGaZn2) 2.70 2.06 1.96 1.91 2.01 0.88", "Zn 66 (4 O) 2.78 19.8 21.0 21.5 21.5 0.47", "O 141 (InGaZn2) 2.89 -2.48 -2.35 -2.23 -2.50 0.42", "O 139 (InZn3) 2.91 2.82 2.73 2.49 2.87 0.81", "O 93 (In2Zn2) 3.16 -1.86 -2.13 -2.03 -2.18 0.24", "O 136 (In3Zn) 3.17 2.61 2.63 2.45 2.84 0.34", "O 140 (InGaZn2) 3.19 2.78 2.96 2.77 3.13 0.97", "Zn 63 (4 O) 3.28 -21.3 24.0 24.3 24.4 0.96", "O 119 (InZn3) 3.43 2.56 2.62 2.50 2.73 0.61", "In 17 (6 O) 3.45 -247 -227 -225 -239 0.47", "Zn 50 (4 O) 3.66 -19.3 -17.8 -18.1 -18.5 0.85", "O 100 (In2Zn2) 3.79 3.32 3.28 3.04 3.46 0.41", "Zn 52 (4 O) 3.84 43.9 43.8 44.6 44.0 0.14", "O 152 (In4) 3.85 -2.37 -2.48 -2.34 -2.62 0.35"]}, "run_times": ["r²SCAN ground state, with core levels and field gradients, in VASP, 2 runs (162 atoms): 505 to 612 s each on 16 vCPUs (Intel Xeon).", "LAK ground state, with core levels and field gradients, in VASP (162 atoms): 589 s on 16 vCPUs (Intel Xeon).", "HSE06 ground state, with core levels and field gradients, in VASP (162 atoms): 3,554 s on 16 vCPUs (Intel Xeon)."]}